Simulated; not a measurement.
{"formula": "Ca5Cu2Sn", "space_group": "I4/mcm", "property": "Mössbauer parameters", "of": {"nucleus": "119Sn"}, "method": {"name": "r²SCAN", "program": "dft", "known_error": "In our tests its isomer shifts missed 27 measured ones by 0.12 mm/s on average, and its splittings were typically a quarter off, and too large for tin(II)."}, "notes": ["The parameters are for atoms at rest. Velocities are for the γ ray of 23.87 keV. The splitting has the sign of eQVzz, for the excited level's tabulated quadrupole moment Q of −132 mb (Stone, IAEA, INDC(NDS)-0833, 2021).", "The isomer shift is against CaSnO₃ or SnO₂, from the density at the nucleus by a straight line that is fitted to the measured shifts of 27 sites. How well it ranks similar crystals hasn't been tested.", "Spin–orbit coupling is left out, which can move the gradients at and beside Sn. In our tests it moved some heavy elements' by next to nothing, and Bi's in Bi₂Se₃ by over half."], "structure": {"cell": {"a": 7.818, "c": 14.903}, "sites": [["Ca", "4c", 0, 0, 0], ["Ca", "16l", 0.1771, 0.6771, 0.1393], ["Cu", "8h", 0.3929, 0.8929, 0], ["Sn", "4a", 0, 0, 0.25]], "relaxed_in": "r²SCAN", "starting_structure": "a calculated one from the Alexandria database"}, "values": {"sites": {"Sn": {"isomer_shift_mm_per_s": 1.85, "quadrupole_splitting_mm_per_s": -0.25, "Vzz_1e21_V_per_m2": 2.99, "asymmetry": 0, "Vzz_axis": "along c"}}}, "ground_state": {"method": "r²SCAN", "program": "dft", "energy_above_hull_meV_per_atom": 20, "magnetic_order": "none"}, "notes_on_the_results": {"notes": ["By Löwdin's projections, Sn's valence shell holds 1.48 s and 3.77 p electrons, of which the p orbital along the axis of Vzz holds 1.23 electrons, and the two across it 1.27 each on average. These counts move charge from anions to cations, so they compare only between sites with like neighbours, and to about 0.03 electron. In our tests an imbalance of under 0.2 electron followed the gradient poorly. In a few test crystals an s electron was worth about +3.6 mm/s of shift, and a p electron −0.4."]}, "run_times": {"this_property": ["r²SCAN single point with electric field gradients (16 atoms, 432 k-points): 14 s on 16 vCPUs (AMD EPYC).", "r²SCAN single point with electric field gradients (16 atoms, 200 k-points): 65 s on 4 vCPUs (Intel Xeon).", "r²SCAN single point (16 atoms, 200 k-points): 66 s on 4 vCPUs (Intel Xeon).", "Together these used 12 vCPU-minutes."]}}